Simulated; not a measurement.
{"formula": "Y3Rh2AgIn3", "space_group": "P-62m", "property": "phonon-limited electrical resistivity", "method": {"name": "Harmonic phonons and their coupling to the electrons by linear response in r²SCAN, without spin–orbit coupling, and then the Boltzmann equation, whose result our own script scales to the converged plasma energy", "program": "dft", "known_error": "In our tests it gave 0.35 to 1.6 times the measured resistivities of 37 compounds, and typically 0.85 times."}, "notes": ["The mesh of phonons stands for a supercell 12 Å wide. The electrons' smearing of 0.4 eV, with which the phonons were calculated, can hide a weak charge-density wave. For the sums over the Fermi surface, the phonons and their coupling were interpolated onto a much denser mesh.", "The resistivity that is given without an axis is the inverse of the conductivity's mean over directions, the mean free path is a mean too, and the plasma energy a root mean square.", "In our tests on 20 superconductors, λ in r²SCAN was typically 1.5 times the value inferred from experiment."], "caution": "Some of these results are doubtful; see the notes after them.", "structure": {"cell": {"a": 7.674, "c": 3.837}, "sites": [["Y", "3f", 0.4119, 0, 0], ["Rh", "2d", "1/3", "2/3", 0.5], ["Ag", "1a", 0, 0, 0], ["In", "3g", 0.7323, 0, 0.5]], "relaxed_in": "r²SCAN", "starting_structure": "a calculated one from the Open Quantum Materials Database"}, "values": {"resistivity_300K_microohm_cm": 33, "resistivity_by_axis_300K_microohm_cm": {"a": 47, "c": 21}, "resistivity_rise_300K_percent_per_K": 0.35, "resistivity_77K_microohm_cm": 6.7, "resistivity_of_8nm_wire_along_best_of_three_axes_300K_microohm_cm": 27, "current_weighted_mean_free_path_300K_nm": 5.0, "drude_lifetime_300K_fs": 8.4, "electronic_thermal_conductivity_by_wiedemann_franz_300K_W_per_m_K": 22, "plasma_energy_eV": 4.2, "plasma_energy_by_axis_eV": {"a": 3.5, "c": 5.3}, "root_mean_square_fermi_speed_1e6_m_per_s": 0.5, "states_of_both_spins_at_fermi_level_per_eV_per_atom": 0.57, "electron_phonon_coupling_lambda": 0.44, "transport_electron_phonon_coupling": 0.48, "phonon_energy_below_which_half_of_the_transport_coupling_lies_meV": 12, "phonon_energy_below_which_half_of_the_resistivity_at_77K_lies_meV": 10}, "ground_state": {"method": "r²SCAN", "program": "dft", "energy_above_hull_meV_per_atom": 13, "magnetic_order": "none"}, "notes_on_the_results": {"notes": ["The density of states is averaged over much less than 0.1 eV, and a mean over that range differs from it.", "In μΩ cm, the resistivity is 1207 times the transport coupling, λ_tr, over the square of the plasma energy in eV, times 0.98 for how fully 300 K excites the phonons, and times 1.02 for the rest: the current favours the states that scatter least, and the bands change within kT of the Fermi level. The rise with temperature and the value at 77 K are by Ziman's formula, which at 77 K lay 10 to 80% above the full Boltzmann equation in our tests.", "The wire is a square one along c, the best of three directions at right angles, whose walls scatter every electron diffusely. Wires in other directions may differ: in our two tests on cubic metals, they gave up to 7% more in NiAl, and about twice as much in ReO₃.", "The mean free path isn't scaled to the converged plasma energy, and its convergence with the mesh for the Fermi surface wasn't checked. With an eighth of the points on the mesh for the Fermi surface, the resistivity comes out within 1%, and changes by up to 2% along single directions, and the wire's differs by 2%. The full mesh's density of states is within 3% of the converged one. The phonons' own mesh wasn't refined. At q = (0, 0, 0.5) and q = (0.5, 0, 0.5) in the reciprocal axes of the cell that is given, where a distortion would double the primitive cell, the phonons are merely interpolated, so an instability there could be missed."]}, "run_times": {"this_property": ["r²SCAN single point, 2 runs (9 atoms): 5 s (54 k-points) and 27 s (637 k-points) on 4 vCPUs.", "r²SCAN relaxation (9 atoms, 250 k-points, 5 steps): 15 s on 4 vCPUs (AMD EPYC).", "r²SCAN relaxation (9 atoms, 637 k-points, 6 steps): 21 s on 16 vCPUs (Intel Xeon).", "r²SCAN DFPT electron–phonon coupling with its ground state, Boltzmann resistivity and Eliashberg equations (9 atoms, 324 k-points, 12-point q-mesh, 6,144-point fine k- and q-mesh): 12 min on 60 vCPUs (Intel Xeon).", "Together these used 12 vCPU-hours."]}}